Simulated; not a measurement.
{"formula": "YbPdAuSi2", "space_group": "I-4m2", "property": "electric field gradients and quadrupole couplings", "method": {"name": "r²SCAN", "program": "our DFT code", "known_error": "These runs use's own PAW data, which differ from the ground state's."}, "notes": ["The gradients are for atoms at rest. Vzz is the tensor's principal value of largest size. A coupling is the size of eQVzz/h, for the isotope's tabulated quadrupole moment Q (Stone, IAEA, INDC(NDS)-0833, 2021).", "Spin–orbit coupling is left out, which can move the gradients at and beside Yb and Au. In our tests it moved some heavy elements' by next to nothing, and Bi's in Bi₂Se₃ by over half.", "The remaining notes are on the crystal's structure and ground state.", "r²SCAN binds trivalent Yb too weakly, by about 0.6 eV for each Yb atom beyond its usual error, and divalent YbCl₂ by 0.4, in our tests against measurement. It also puts Yb's filled 4f levels too high, which narrows the gap of a compound of divalent Yb or closes it."], "caution": "Some of these results are doubtful; see the notes after them.", "values": {"sites": {"Yb": {"Vzz_1e21_V_per_m2": null}, "Pd": {"Vzz_1e21_V_per_m2": 0.3, "asymmetry": 0.0, "isotope": "105Pd", "quadrupole_coupling_size_MHz": 4.79, "highest_NQR_line_MHz": 1.44}, "Au": {"Vzz_1e21_V_per_m2": -0.74, "asymmetry": 0.0, "Vzz_axis": "along c", "isotope": "197Au", "quadrupole_coupling_size_MHz": 9.84, "highest_NQR_line_MHz": 4.92}, "Si": {"Vzz_1e21_V_per_m2": -0.61, "asymmetry": 0.26}}}, "structure": {"cell": {"a": 4.205, "c": 9.985}, "sites": [["Yb", "2a", 0, 0, 0], ["Pd", "2c", 0, 0.5, 0.25], ["Au", "2d", 0, 0.5, 0.75], ["Si", "4e", 0, 0, 0.3849]], "relaxed_in": "r²SCAN", "starting_structure": "a calculated one from the Open Quantum Materials Database"}, "ground_state": {"method": "r²SCAN", "program": "our DFT code", "energy_above_hull_meV_per_atom": 0, "magnetic_order": "none"}, "notes_on_the_results": {"notes": ["In 10²¹ V/m², Vzz comes out as +0.55 (asymmetry 0.00) at Yb. That isn't given as a value, since the f shell may be partly filled, and this calculation can't be relied on for which of its orbitals are filled.", "At Au, a coarser mesh of k-points changes the gradient by 7%.", "By Löwdin's projections in our DFT code, Au's d orbitals hold 9.54 electrons, and dxy + dx²−y² − (dxz + dyz)/2 − dz² is +0.01, with z along the axis of Vzz. These counts move charge from anions to cations, so they compare only between sites with like neighbours, and to about 0.03 electron. A positive imbalance makes Vzz more positive, but uneven p orbitals, which aren't counted, often outweigh it.", "The gradient at Pd is what is left of large parts that cancel. In our repeats of gradients over 0.3 × 10²¹ V/m² that passed our other checks, our DFT code's and VASP's sizes differed by over a quarter at 3 of 36 sites of Pd.", "The gradient at Au is less sure than the known error says. Those of linear gold(I) were 11 to 38% too small, and those of square-planar gold(III) up to 1.9 mm/s off, most of all where the measured one is near zero.", "At Pd and Si, a coarser mesh of k-points may change the gradient by up to a quarter, or by 0.04 × 10²¹ V/m² where it is small.", "The remaining notes are on the crystal's structure and ground state.", "Spin–orbit coupling takes the ground state's density of states at the Fermi level from 0.60 to 1.11 per eV per atom. So large a change may come from a sharp peak, and is then unreliable."]}, "run_times": {"this_property": ["Our DFT code, r²SCAN single point with electric field gradients (5 atoms, 4,500 k-points): 40 s on 4 vCPUs (Intel Xeon).", "Our DFT code, r²SCAN single point with electric field gradients on a coarser k-mesh as a check (5 atoms, 2,025 k-points): 61 s on 4 vCPUs (Intel Xeon).", "Our DFT code, r²SCAN single point (5 atoms, 1,152 k-points): 45 s on 4 vCPUs (Intel Xeon).", "Together these used 9.7 vCPU-minutes."]}}